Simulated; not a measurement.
{"formula": "Pb3V4O3F19", "space_group": "Cc", "property": "band gap", "method": {"name": "HSE06, without phonons or spin–orbit coupling, but for the values that name the coupling", "program": "dft", "known_error": "In our tests on seven magnetic oxides of Ti or V, HSE06's gap was 0.9 to 2.2 eV wider than the measured one."}, "notes": ["Excitations within a partly filled d shell can absorb light far below this gap.", "That is with the moments along c, and is only an estimate, since a magnet's band edges may be other states in the two methods.", "Coordinates of k are in the reciprocal axes of the conventional cell.", "The remaining notes are on the crystal's structure and ground state.", "r²SCAN+U can choose the wrong magnetic order, or give one to a crystal that really has none.", "A U can give moments to a compound with one d electron that really has none, as it does the metal SrVO₃, and VO₂, whose ions really pair.", "With a U, an order of the d orbitals can distort a crystal far more than it really does."], "caution": "The crystal's structure or ground state is in some doubt; see the notes after the results.", "structure": {"cell": {"a": 10.189, "b": 17.669, "c": 8.97, "beta": 90.79}, "sites": [["Pb", "4a", 0, 0.037, 0], ["Pb", "4a", 0.0759, 0.2686, 0.0163], ["Pb", "4a", 0.1941, 0.3079, 0.5105], ["V", "4a", 0.1951, 0.4643, 0.169], ["V", "4a", 0.2387, 0.1172, 0.6732], ["V", "4a", 0.3456, 0.1494, 0.1768], ["V", "4a", 0.4269, 0.3329, 0.8905], ["O", "4a", 0.0915, 0.4937, 0.7625], ["O", "4a", 0.3348, 0.0764, 0.2712], ["O", "4a", 0.3558, 0.0854, 0.7654], ["F", "4a", 0.0173, 0.0998, 0.283], ["F", "4a", 0.0742, 0.1786, 0.5186], ["F", "4a", 0.0984, 0.0689, 0.763], ["F", "4a", 0.0992, 0.419, 0.0256], ["F", "4a", 0.1889, 0.201, 0.7742], ["F", "4a", 0.1985, 0.3705, 0.2596], ["F", "4a", 0.2025, 0.1366, 0.0494], ["F", "4a", 0.2147, 0.0485, 0.5277], ["F", "4a", 0.2439, 0.457, 0.5438], ["F", "4a", 0.2451, 0.2196, 0.2695], ["F", "4a", 0.2796, 0.3439, 0.7692], ["F", "4a", 0.3322, 0.182, 0.5488], ["F", "4a", 0.3403, 0.2677, 0.0111], ["F", "4a", 0.3502, 0.4823, 0.2692], ["F", "4a", 0.3679, 0.4125, 0.0135], ["F", "4a", 0.4258, 0.3335, 0.4831], ["F", "4a", 0.4585, 0.1264, 0.0323], ["F", "4a", 0.4869, 0.1977, 0.2667], ["F", "4a", 0.4866, 0.2523, 0.7767]], "relaxed_in": "r²SCAN+U (U = 1 eV on V)", "starting_structure": "a calculated one from the Materials Project"}, "values": {"band_gap_eV": 3.38, "gap_type": "direct", "valence_top_at": "zone-boundary point k = (0.5, 0.5, −0.5)", "conduction_bottom_at": "zone-boundary point k = (0.5, 0.5, −0.5)", "least_direct_gap_eV": 3.38, "band_gap_with_spin_orbit_eV": 3.37, "sizes_of_the_largest_moments_within_atomic_spheres_μB": {"V": 0.77}}, "ground_state": {"method": "r²SCAN+U", "program": "dft", "energy_above_hull_meV_per_atom": 0, "band_gap_eV": 1.48, "band_gap_with_spin_orbit_eV": 1.48, "magnetic_order": "ferromagnetic", "kind_of_order_is_decided_in_this_method": false}, "notes_on_the_results": {"notes": ["Both edges belong to the majority spin.", "The valence bands are as high at Γ, to within 0.01 eV.", "The conduction bands are as low at the zone-boundary point k = (0.5, 0.5, 0), to within 0.01 eV.", "The gap with spin–orbit coupling is HSE06's, less the 0.01 eV that the coupling takes from the gap in r²SCAN+U on this structure.", "The remaining notes are on the crystal's structure and ground state.", "The crystal's relaxation began in space group P31c with 58 atoms in the primitive cell, and didn't keep that symmetry.", "The magnetic order is undecided, since the lowest states are too close to rank with confidence. The spins lie 7.4 Å or more apart and hardly couple, so they would be paramagnetic at all but the lowest temperatures."]}, "run_times": {"this_property": ["HSE06 single point with band energies (58 atoms, 8 k-points, bands at 2 k-points, spin-polarised): 2.1 min on 32 vCPUs (AMD EPYC)."]}}